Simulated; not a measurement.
{"formula": "La3O2Se2", "space_group": "C2/m", "property": "band gap", "method": {"name": "HSE06, without phonons or spin–orbit coupling", "program": "dft", "known_error": "In our tests HSE06 left no gap in two magnets that are measured to have one of about 1 eV or more."}, "notes": ["The calculation keeps the crystal's symmetry, so it could miss a gap that needs orbitals or charges to order, or atoms to pair."], "caution": "The crystal's structure or ground state is in some doubt; see the notes after the results.", "structure": {"cell": {"a": 15.755, "b": 4.053, "c": 11.921, "beta": 121.74}, "sites": [["La", "4i", 0.0941, 0, 0.1686], ["La", "4i", 0.1326, 0, 0.7831], ["La", "4i", 0.401, 0, 0.5415], ["O", "4i", 0.0433, 0, 0.3211], ["O", "4i", 0.4226, 0, 0.3538], ["Se", "4i", 0.2568, 0, 0.6502], ["Se", "4i", 0.3931, 0, 0.0304]], "relaxed_in": "r²SCAN", "starting_structure": "a calculated one from the Alexandria database"}, "values": {"band_gap_eV": 0.0}, "ground_state": {"method": "r²SCAN", "program": "dft", "energy_above_hull_meV_per_atom": 88, "band_gap_eV": 0.0, "magnetic_order": "ferromagnetic", "kind_of_order_is_decided_in_this_method": false}, "notes_on_the_results": {"notes": ["Neither spin has a gap at the Fermi level in HSE06.", "The remaining notes are on the crystal's structure and ground state.", "The magnetic order is undecided, since a rougher run with opposed spins, which are slight within the atomic spheres, ended near or below parallel spins and wasn't followed up. DFT often gives a metal weak moments that the real one lacks, so this one's may not be real."]}, "run_times": {"this_property": ["HSE06 single point with band energies (14 atoms, 54 k-points, bands at 13 k-points, spin-polarised): 2.2 min on 16 vCPUs (AMD EPYC)."]}}